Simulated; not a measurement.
{"formula": "LuVO3", "space_group": "Pnma", "property": "phonon spectrum", "method": {"name": "harmonic phonons by finite displacements in r²SCAN+U", "program": "The DFT code for the forces and phonopy 4.13 for the interpolation, with our own scripts for the force constants and sums", "known_error": "In our tests of r²SCAN on magnetic insulators, mostly with a U, the highest optical frequency at Γ, without any longitudinal shift, was typically 1% from the measured one and at worst 35% (17 crystals), and the entropy, which lacks the spins' part, up to 22% too low (4)."}, "notes": ["The force constants are from frozen waves at 9 distinct wavevectors, on a superlattice that is at least 15 Å across.", "The LO–TO splitting is from Born charges and ε∞ found by perturbation theory with PBEsol+U, on the crystal as relaxed in PBEsol+U, with a U of 2.4 eV on V, so the longitudinal modes and the highest frequency are less sure than the rest.", "The optical frequencies at Γ are without the shift of the longitudinal modes.", "The sums over the modes are given whether or not the crystal survives to each temperature, and leave out anharmonicity, thermal expansion and the spins' part.", "An instability between the calculated wavevectors could be missed, as could a weak one to a uniform strain.", "The Debye temperature is that of a Debye spectrum with the same mean frequency, and can lie far from the usual one, which rests on the sound waves.", "The dispersion's lines are in the reciprocal axes of the conventional cell, and run from Γ up to the wave that doubles the primitive cell. A point with * is interpolated, which is least sure for the lowest branches, and can make a real mode imaginary. At ζ = 0 the longitudinal modes have their shift for that direction.", "Wavevectors q are in the reciprocal axes of the conventional cell.", "The remaining notes are on the crystal's structure and ground state.", "In our tests on oxides, the gap in r²SCAN with a U missed measured ones by 0.5 eV on average, and was about as often too wide as too narrow.", "r²SCAN+U can choose the wrong magnetic order, or give one to a crystal that really has none."], "values": {"has_imaginary_modes": false, "highest_frequency_cm-1": 668, "optical_frequencies_at_gamma_cm-1": [83, 105, 108, 111, 112, 121, 127, 132, 148, 163, 173, 182, 197, 206, 231, 263, 263, 282, 292, 314, 319, 319, 320, 327, 339, 340, 349, 356, 362, 369, 373, 403, 429, 433, 443, 452, 455, 469, 475, 481, 505, 511, 514, 516, 526, 536, 538, 542, 545, 550, 557, 561, 566, 579, 641, 650, 658], "highest_longitudinal_frequency_at_gamma_cm-1": 667, "frequencies_at_zone_boundary_cm-1": {"q = (0, 1/2, 0)": [65, 65, 77, 77, 90, 90, 105, 105, 126, 126, 141, 141, 174, 174, 198, 198, 239, 239, 276, 276, 278, 278, 286, 286, 324, 324, 338, 338, 354, 354, 356, 356, 403, 403, 406, 406, 422, 422, 462, 462, 485, 485, 501, 501, 524, 524, 525, 525, 542, 542, 546, 546, 557, 557, 559, 559, 652, 652, 663, 663], "q = (1/2, 1/2, 0)": [74, 74, 74, 74, 101, 101, 101, 101, 133, 133, 133, 133, 214, 214, 214, 214, 257, 257, 257, 257, 275, 275, 275, 275, 304, 304, 304, 304, 362, 362, 362, 362, 393, 393, 393, 393, 454, 454, 454, 454, 480, 480, 480, 480, 528, 528, 528, 528, 543, 543, 543, 543, 569, 569, 569, 569, 659, 659, 659, 659], "q = (0, 0, 1/2)": [77, 77, 90, 90, 90, 90, 94, 94, 117, 117, 145, 145, 178, 178, 233, 233, 237, 237, 252, 252, 262, 262, 291, 291, 313, 313, 326, 326, 334, 334, 348, 348, 401, 401, 423, 423, 425, 425, 464, 464, 472, 472, 495, 495, 507, 507, 528, 528, 536, 536, 545, 545, 564, 564, 585, 585, 661, 661, 664, 664], "q = (1/2, 0, 1/2)": [77, 77, 87, 87, 95, 95, 101, 101, 117, 117, 163, 163, 180, 180, 220, 220, 240, 240, 242, 242, 259, 259, 276, 276, 283, 283, 329, 329, 355, 355, 364, 364, 400, 400, 424, 424, 440, 440, 461, 461, 473, 473, 479, 479, 507, 507, 526, 526, 546, 546, 550, 550, 562, 562, 591, 591, 636, 636, 656, 656], "q = (1/2, 0, 0)": [82, 82, 84, 84, 102, 102, 108, 108, 125, 125, 137, 137, 158, 158, 236, 236, 240, 240, 259, 259, 262, 262, 292, 292, 297, 297, 324, 324, 350, 350, 353, 353, 382, 382, 426, 426, 437, 437, 464, 464, 476, 476, 490, 490, 519, 519, 534, 534, 540, 540, 546, 546, 570, 570, 572, 572, 650, 650, 657, 657], "q = (0, 1/2, 1/2)": [84, 84, 88, 88, 100, 100, 102, 102, 114, 114, 121, 121, 217, 217, 221, 221, 241, 241, 252, 252, 269, 269, 271, 271, 293, 293, 335, 335, 356, 356, 357, 357, 401, 401, 402, 402, 432, 432, 449, 449, 487, 487, 494, 494, 509, 509, 526, 526, 537, 537, 544, 544, 561, 561, 589, 589, 660, 660, 668, 668], "q = (1/2, 1/2, 1/2)": [87, 87, 87, 87, 94, 94, 94, 94, 132, 132, 132, 132, 225, 225, 225, 225, 236, 236, 236, 236, 260, 260, 260, 260, 304, 304, 304, 304, 376, 376, 376, 376, 407, 407, 407, 407, 440, 440, 440, 440, 477, 477, 477, 477, 521, 521, 521, 521, 546, 546, 546, 546, 575, 575, 575, 575, 651, 651, 651, 651]}, "dispersion_cm-1": {"(ζ, 0, 0)": {"ζ = 0": [0, 0, 0, 83, 107, 107, 111, 112, 121, 127, 132, 148, 163, 173, 182, 197, 220, 231, 263, 263, 283, 292, 314, 319, 319, 321, 327, 339, 340, 349, 356, 362, 369, 373, 403, 433, 443, 447, 452, 455, 475, 481, 505, 511, 514, 516, 524, 526, 536, 538, 542, 550, 557, 561, 566, 579, 641, 644, 650, 658], "ζ = 1/4*": [47, 53, 85, 90, 101, 106, 107, 110, 112, 124, 130, 150, 154, 176, 202, 219, 224, 229, 256, 262, 267, 297, 302, 306, 306, 317, 317, 338, 340, 344, 359, 364, 373, 377, 411, 434, 438, 438, 457, 467, 475, 476, 501, 504, 512, 519, 525, 534, 536, 539, 543, 552, 559, 559, 573, 578, 645, 648, 651, 660], "ζ = 1/2": [82, 82, 84, 84, 102, 102, 108, 108, 125, 125, 137, 137, 158, 158, 236, 236, 240, 240, 259, 259, 262, 262, 292, 292, 297, 297, 324, 324, 350, 350, 353, 353, 382, 382, 426, 426, 437, 437, 464, 464, 476, 476, 490, 490, 519, 519, 534, 534, 540, 540, 546, 546, 570, 570, 572, 572, 650, 650, 657, 657]}, "(0, ζ, 0)": {"ζ = 0": [0, 0, 0, 83, 105, 107, 111, 112, 121, 127, 132, 163, 173, 182, 185, 199, 206, 231, 263, 263, 282, 292, 314, 319, 320, 327, 339, 340, 349, 356, 362, 369, 373, 376, 403, 429, 433, 443, 452, 469, 475, 481, 499, 509, 511, 514, 516, 526, 536, 538, 545, 550, 557, 561, 566, 579, 641, 650, 653, 658], "ζ = 1/4*": [35, 41, 63, 84, 96, 102, 102, 108, 124, 128, 131, 155, 172, 179, 191, 203, 209, 249, 263, 267, 273, 286, 297, 309, 320, 334, 334, 343, 350, 353, 357, 363, 383, 386, 408, 423, 423, 440, 450, 470, 473, 490, 499, 510, 512, 520, 521, 525, 533, 540, 546, 550, 556, 560, 562, 572, 645, 656, 657, 659], "ζ = 1/2": [65, 65, 77, 77, 90, 90, 105, 105, 126, 126, 141, 141, 174, 174, 198, 198, 239, 239, 276, 276, 278, 278, 286, 286, 324, 324, 338, 338, 354, 354, 356, 356, 403, 403, 406, 406, 422, 422, 462, 462, 485, 485, 501, 501, 524, 524, 525, 525, 542, 542, 546, 546, 557, 557, 559, 559, 652, 652, 663, 663]}, "(0, 0, ζ)": {"ζ = 0": [0, 0, 0, 83, 105, 107, 111, 112, 121, 127, 132, 148, 163, 173, 197, 206, 216, 231, 263, 263, 282, 292, 316, 319, 319, 320, 339, 340, 345, 349, 356, 363, 369, 373, 403, 429, 439, 443, 452, 455, 469, 481, 505, 511, 514, 516, 526, 536, 538, 539, 542, 545, 553, 557, 561, 579, 641, 650, 658, 667], "ζ = 1/4*": [47, 53, 87, 88, 97, 102, 105, 109, 113, 117, 124, 156, 157, 193, 212, 217, 220, 221, 253, 270, 280, 286, 299, 301, 310, 322, 332, 335, 336, 346, 352, 353, 389, 389, 408, 427, 432, 445, 447, 454, 470, 480, 501, 506, 510, 511, 524, 533, 537, 542, 546, 546, 553, 560, 573, 584, 649, 656, 661, 665], "ζ = 1/2": [77, 77, 90, 90, 90, 90, 94, 94, 117, 117, 145, 145, 178, 178, 233, 233, 237, 237, 252, 252, 262, 262, 291, 291, 313, 313, 326, 326, 334, 334, 348, 348, 401, 401, 423, 423, 425, 425, 464, 464, 472, 472, 495, 495, 507, 507, 528, 528, 536, 536, 545, 545, 564, 564, 585, 585, 661, 661, 664, 664]}}, "density_of_states": {"bin_width_cm-1": 40, "percent_of_modes": [0, 3, 11, 5, 3, 6, 8, 7, 6, 6, 6, 7, 7, 11, 6, 0, 7]}, "mean_frequency_cm-1": 355, "mean_frequency_by_element_cm-1": {"Lu": 127, "V": 315, "O": 445}, "debye_temperature_of_the_mean_frequency_K": 682, "widest_gap_cm-1": 45, "branch_groups": [{"branches": 56, "range_cm-1": [0, 591], "kinetic_energy_percent": {"O": 58, "Lu": 21, "V": 21}}, {"branches": 4, "range_cm-1": [636, 668], "kinetic_energy_percent": {"O": 93}}], "zero_point_energy_meV_per_atom": 66.1, "vibrational_free_energy_meV_per_atom": {"50 K": 66, "100 K": 64, "200 K": 56, "298 K": 40, "600 K": -46, "1000 K": -214}, "vibrational_entropy_J_per_K_mol_atoms": {"50 K": 1.3, "100 K": 4.7, "200 K": 12.2, "298 K": 19.1, "600 K": 34.1, "1000 K": 46.3}, "isochoric_heat_capacity_J_per_K_mol_atoms": {"50 K": 2.9, "100 K": 7.3, "200 K": 14.9, "298 K": 19.1, "600 K": 23.2, "1000 K": 24.3}, "isochoric_specific_heat_at_298_K_J_per_g_K": 0.349, "mean_on_site_force_constant_N_per_m": {"Lu": 227, "V": 338, "O": 205}, "rms_displacement_along_one_axis_at_298_K_Å": {"Lu": 0.065, "V": 0.056, "O": 0.073}, "rms_displacement_along_one_axis_at_0_K_Å": {"Lu": 0.03, "V": 0.036, "O": 0.053}, "rms_displacement_by_axis_at_298_K_Å": {"Lu": {"a": 0.058, "b": 0.071, "c": 0.066}, "V": {"a": 0.055, "b": 0.056, "c": 0.058}, "O": {"a": 0.07, "b": 0.076, "c": 0.072}}}, "measured": ["Measured: heat capacity 99.6 J/(mol K), or 19.9 J/(K·mol of atoms) (298 K).", "Measured: heat capacity 99.6 J/(mol K) (298 K).", "Measured: standard entropy 94.8 J/(mol K), or 19 J/(K·mol of atoms) (298 K).", "Measured: standard entropy 94.8 J/(mol K) (298 K)."], "structure": {"cell": {"a": 5.634, "b": 7.479, "c": 5.195}, "sites": [["Lu", "4c", 0.0737, 0.25, 0.4784], ["V", "4a", 0, 0, 0], ["O", "4c", 0.4494, 0.25, 0.6252], ["O", "8d", 0.1864, 0.5617, 0.6912]], "relaxed_in": "r²SCAN+U (U = 1 eV on V)", "starting_structure": "a calculated one from the Materials Project"}, "ground_state": {"method": "r²SCAN+U", "program": "dft", "energy_above_hull_meV_per_atom": 0, "magnetic_order": "ferromagnetic"}, "notes_on_the_results": {"notes": ["The zone's boundary is listed only where a wave doubles the cell. The softest mode there has 76% of its kinetic energy on Lu, 13% on O and 12% on V, and moves the atoms mostly along c. Lu moves furthest.", "The forces are those of its calculated ferromagnetic order at 0 K."]}, "run_times": {"this_property": ["r²SCAN+U single point, 111 runs (spin-polarised): from 23 s (20 atoms, 128 k-points) to 8.9 min (80 atoms, 32 k-points) on 16 vCPUs, summing to 6.5 h.", "PBEsol+U single point, 4 runs (20 atoms, spin-polarised): from 10 s (24 k-points, light settings) to 19 s (54 k-points) on 4 vCPUs, summing to 57 s.", "PBEsol+U single point (20 atoms, 200 k-points, spin-polarised): 10 s on 16 vCPUs (AMD EPYC).", "PBEsol+U search for the lowest filling of the orbitals, 2 runs (20 atoms, 18 k-points, spin-polarised, light settings): 19 s to 3.4 min each on 4 vCPUs (Intel Xeon).", "PBEsol+U relaxation (20 atoms, 54 k-points, spin-polarised, 6 steps): 14 s on 16 vCPUs (Intel Xeon).", "PBEsol+U single point with band energies, 3 runs (20 atoms, 200 k-points, spin-polarised): from 10 s (bands at 13 k-points) to 23 s (bands at 72 k-points) on 16 vCPUs, summing to 49 s.", "PBEsol+U DFPT permittivity and Born charges with their ground state (20 atoms, 96 k-points, 384-point k-mesh for the field's response in a reduced basis, spin-polarised): 6.6 min on 16 vCPUs (Intel Xeon).", "phonopy, phonon spectrum and thermal properties from given force constants (20 atoms): 4 s on 4 vCPUs (AMD EPYC).", "phonopy, phonon density of states from given force constants (20 atoms): 2 s on 4 vCPUs (AMD EPYC).", "phonopy, phonon dispersion from given force constants (20 atoms): 2 s on 4 vCPUs (AMD EPYC).", "Together these used 107 vCPU-hours."]}}